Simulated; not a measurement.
{"formula": "Li4Ge9O20", "space_group": "C2", "property": "orbital make-up of the electronic states", "method": {"name": "r²SCAN, with Löwdin's projections of the states", "program": "our DFT code", "known_error": "In our tests on 61 crystals, our DFT code and VASP agreed within 0.05 eV on a centre and 1 point on a share nine times in ten, but another choice of orbitals often changes a share by 10 to 60% of itself, and typically moves a centre by 0.1 eV, or by 0.3 for an early metal's d and 0.7 for a metal's p."}, "notes": ["Our DFT code projects the states on free atoms' orbitals, made orthogonal by Löwdin's method, and our own script averages over energy, so counts and shares are approximate.", "A shell's centre is the mean energy of the middle 80% of its filled states, over all its element's atoms, and its marks are the means around their 10% and 90% points. Its count includes its share of the bonds, so a formally empty shell has one too.", "What a shell has below the lowest energy that is counted, as in the 2s bands of N, O and F, is left out, so its count can be short.", "Energies are from the valence-band top, and states are counted down to −12 eV, or −17 for Ge 4s. A shell may have gaps between its marks, so its centre is a mean and needn't be a level. Weight in a distant band can pull a mark far out, and the centre too.", "The shares of the highest filled and the lowest empty state are means over any states that are degenerate with them. Those within 0.3 eV can differ, since a flatter band nearby can outweigh that state.", "The remaining notes are on the crystal's structure and ground state.", "The gap in r²SCAN is typically 20 to 30% too narrow, by our tests."], "caution": "Some of these results are doubtful; see the notes after them.", "structure": {"cell": {"a": 12.392, "b": 7.943, "c": 7.509, "beta": 90.58}, "sites": [["Li", "2a", 0, 0, 0], ["Li", "2a", 0, 0.3835, 0], ["Li", "4c", 0.1944, 0.7973, 0.6237], ["Ge", "2b", 0, 0.4357, 0.5], ["Ge", "4c", 0.0957, 0.0872, 0.3312], ["Ge", "4c", 0.0989, 0.6861, 0.24], ["Ge", "4c", 0.1525, 0.1644, 0.707], ["Ge", "4c", 0.2368, 0.5103, 0.9516], ["O", "4c", 0.0077, 0.1995, 0.7838], ["O", "4c", 0.0144, 0.5761, 0.6797], ["O", "4c", 0.0677, 0.8959, 0.2002], ["O", "4c", 0.1114, 0.9967, 0.5435], ["O", "4c", 0.1127, 0.5862, 0.0327], ["O", "4c", 0.1169, 0.3077, 0.4958], ["O", "4c", 0.1727, 0.9882, 0.8698], ["O", "4c", 0.1968, 0.3129, 0.8795], ["O", "4c", 0.2063, 0.6624, 0.3886], ["O", "4c", 0.221, 0.1379, 0.2282]], "relaxed_in": "r²SCAN", "starting_structure": "a calculated one from the Materials Project"}, "values": {"filled_shells": {"Ge 4s": {"electrons_per_atom": 0.6, "centre_eV": -7.34, "lower_mark_eV": -8.7, "upper_mark_eV": -4.7}, "Ge 4p": {"electrons_per_atom": 1.0, "centre_eV": -4.2, "lower_mark_eV": -6.2, "upper_mark_eV": -2.2}, "O 2p": {"electrons_per_atom": 5.0, "centre_eV": -2.35, "lower_mark_eV": -6.0, "upper_mark_eV": -0.5}}, "shares_within_0.3_eV_of_the_valence_band_top_percent": {"O 2p": 98, "Ge 4p": 1, "the rest": 2}, "shares_within_0.3_eV_of_the_conduction_band_bottom_percent": {"Ge 4s": 35, "O 2p": 16, "Ge 4p": 2, "the rest": 48}, "shares_of_the_highest_filled_state_percent": {"O 2p": 98, "Ge 4p": 1, "the rest": 1}, "shares_of_the_lowest_empty_state_percent": {"Ge 4s": 35, "O 2p": 13, "Ge 4p": 1, "the rest": 51}}, "ground_state": {"method": "r²SCAN", "program": "our DFT code", "energy_above_hull_meV_per_atom": 32, "magnetic_order": "none"}, "notes_on_the_results": {"notes": ["The rest of the states lies in shells that aren't named, such as most elements' outer s, or in no orbital, as between the atoms. At the conduction-band bottom it is so large that the named shells are a poor description. Most metals' empty p shells aren't projected on, so their neighbours' counts and shares take in part of that weight."]}, "run_times": {"this_property": ["Our DFT code, r²SCAN single point with density of states (33 atoms, 4×4×4 k-mesh, 648-point k-mesh for the density of states): 2.7 min on 16 vCPUs (AMD EPYC)."]}}